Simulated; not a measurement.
{"formula": "ScCu2In", "space_group": "Fm-3m", "property": "plasma frequency and Fermi velocity", "method": {"name": "r²SCAN", "program": "The DFT code and BoltzTraP2 26.3.1", "known_error": "In our tests on 28 metals, its plasma frequencies missed the measured ones by 13% in the median and were mostly too high, most of all in the magnets Fe and FeSn, at 1.7 and 2.6 times the measured."}, "notes": ["BoltzTraP2 interpolated the bands from 120 irreducible k-points. The sums over the Fermi surface are at 300 K, without spin–orbit coupling. The plasma frequency is Drude's, unscreened. All electrons are taken to have one mean free path λ, which isn't calculated. Correlations that make electrons heavier are left out."], "structure": {"cell": {"a": 6.362}, "sites": [["Sc", "4a", 0, 0, 0], ["Cu", "8c", 0.25, 0.25, 0.25], ["In", "4b", 0.5, 0.5, 0.5]], "relaxed_in": "r²SCAN", "starting_structure": "a measured one from the Crystallography Open Database"}, "values": {"plasma_frequency_eV": 5.03, "rms_fermi_velocity_1e5_m_per_s": 6.54, "resistivity_times_mean_free_path_1e-16_ohm_m2": 13.5}, "ground_state": {"method": "r²SCAN", "program": "dft", "energy_above_hull_meV_per_atom": 9, "magnetic_order": "none"}, "run_times": {"this_property": ["r²SCAN single point with band energies, 3 runs (4 atoms, 9×9×9 k-mesh): from 5 s (bands at 56 k-points) to 10 s (bands at 320 k-points) on 4 vCPUs (AMD EPYC), summing to 21 s.", "BoltzTraP2, band interpolation and Boltzmann transport, 2 runs (4 atoms, 4 bands): 7 s (56 irreducible k-points) and 8 s (120 irreducible k-points) on 4 vCPUs (AMD EPYC).", "Together these used 2.4 vCPU-minutes."]}}